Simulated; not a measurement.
{"formula": "LaYSbO2", "space_group": "I4mm", "property": "Bader charges", "method": {"name": "r²SCAN, with Bader's analysis of the density", "program": "our DFT code", "known_error": "In our tests on over 100 crystals, our DFT code's and VASP's mean charges of an element differed by 0.01 e in the median, and by about 0.3 e at most, in perchlorates, where our DFT code's match a calculation with all the electrons."}, "notes": ["A Bader charge is not an oxidation state: in a salt it's usually smaller, and in an alloy it also counts how the atoms share the space.", "Our own script averages the atoms' charges, and gives any maximum of the density on a bond between two like atoms of a non-metal or metalloid to those atoms.", "Electrons between the atoms, as in an electride, count as an atom's unless the density has a maximum there.", "The values leave out spin–orbit coupling."], "values": {"mean_charges_e": {"La": 1.96, "Y": 2.11, "Sb": -1.28, "O": -1.39}, "mean_basin_volumes_Å3": {"La": 20.4, "Y": 14.6, "Sb": 44.6, "O": 13.5}}, "structure": {"cell": {"a": 3.942, "c": 13.707}, "sites": [["La", "2a", 0, 0, 0], ["Y", "2a", 0, 0, 0.3288], ["Sb", "2a", 0, 0, 0.6688], ["O", "4b", 0, 0.5, 0.4066]], "relaxed_in": "r²SCAN", "starting_structure": "a calculated one from the Open Quantum Materials Database"}, "ground_state": {"method": "r²SCAN", "program": "our DFT code", "energy_above_hull_meV_per_atom": 44, "magnetic_order": "none"}, "run_times": {"this_property": ["Our DFT code, r²SCAN single point with Bader charges (5 atoms, 800 k-points): 19 s on 4 vCPUs (AMD EPYC)."]}}